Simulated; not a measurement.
{"formula": "LaNiIrAs2", "space_group": "P4/nmm", "property": "Mössbauer parameters", "of": {"nucleus": "193Ir"}, "method": {"name": "r²SCAN", "program": "dft", "known_error": "These runs use's own PAW data, which differ from the ground state's."}, "notes": ["Spin–orbit coupling is left out, which can move the gradients at and beside Ir. In our tests it moved some heavy elements' by next to nothing, and Bi's in Bi₂Se₃ by over half."], "structure": {"origin_choice": 2, "cell": {"a": 4.338, "c": 9.642}, "sites": [["La", "2c", 0.25, 0.25, 0.2442], ["Ni", "2a", 0.75, 0.25, 0], ["Ir", "2c", 0.25, 0.25, 0.6188], ["As", "2b", 0.75, 0.25, 0.5], ["As", "2c", 0.25, 0.25, 0.8788]], "relaxed_in": "r²SCAN", "starting_structure": "a calculated one, made by putting other elements into a structure from the Materials Project or the Crystallography Open Database and relaxing it with the learned potential PET-OMat"}, "values": {"sites": {"Ir": {"isomer_shift_mm_per_s": 0.23, "quadrupole_splitting_mm_per_s": -1.19, "Vzz_1e21_V_per_m2": -7.71, "asymmetry": 0, "Vzz_axis": "along c (towards a neighbouring As)"}}}, "ground_state": {"method": "r²SCAN", "program": "dft", "energy_above_hull_meV_per_atom": 8, "magnetic_order": "none"}, "notes_on_the_results": {"notes": ["The parameters are for atoms at rest. Velocities are for the γ ray of 73 keV. The splitting has the sign of eQVzz, for the ground level's tabulated quadrupole moment Q of +751 mb (Stone, IAEA, INDC(NDS)-0833, 2021).", "By Löwdin's projections in the DFT code, Ir's d orbitals hold 8.08 electrons, and dxy + dx²−y² − (dxz + dyz)/2 − dz² is −0.14, with z along the axis of Vzz. These counts move charge from anions to cations, so they compare only between sites with like neighbours, and to about 0.03 electron. A positive imbalance makes Vzz more positive, but uneven p orbitals, which aren't counted, often outweigh it.", "The isomer shift is against Ir metal, from the density at the nucleus by a straight line that is fitted to the measured shifts of 7 sites. So few sites make the known error itself unsure, and five of them are complex ions, which we calculated in salts of our own choice."]}, "run_times": {"this_property": ["r²SCAN single point with electric field gradients (10 atoms, 2,250 k-points): 1.9 min on 4 vCPUs (Intel Xeon).", "r²SCAN single point with electric field gradients on a coarser k-mesh as a check (10 atoms, 1,024 k-points): 2.5 min on 4 vCPUs (Intel Xeon).", "r²SCAN single point (10 atoms, 486 k-points): 31 s on 4 vCPUs (AMD EPYC).", "Together these used 20 vCPU-minutes."]}}